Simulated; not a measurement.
{"formula": "HfAuZn3", "space_group": "Pnma", "property": "optical response and colour of a metal", "method": {"name": "r²SCAN", "program": "dft", "known_error": "In our tests on 21 metals, its reflectance near 633 nm missed the measured one by 4 percentage points in the median, but by 19 to 28 in copper, TiN and AuAl₂, and in an earlier test by 38 in VN."}, "notes": ["The spectrum is that of independent particles, without local fields or spin–orbit coupling. The free electrons' damping isn't calculated, but taken as 0.1 eV. The transitions between bands are smeared by 0.1 eV, and their lifetimes, which would smooth peaks and dips, are left out.", "A reflectance is a flat surface's at normal incidence, and the colour is that of its mirror reflection in daylight. They and ε are means over polarisations. The film is free-standing and has that mean ε, and the sunlight is AM1.5G. The sphere is far smaller than the wavelength, and a value for a range is a mean over photon energy.", "r²SCAN puts the filled d bands of Au too high, so any transitions from them begin too low, in a true metal by some tenths of an eV.", "The lowest plasmon is taken as the first energy at which ε₁ rises through zero with an ε₂ under 2, or under 5 if that zero is sharp. The strongest peak of energy loss can lie far higher. Over 8 eV ε₁ often grazes zero, so the plasmon can be many eV wide, and another zero could have counted. Its energy hasn't been tested against measurement."], "structure": {"cell": {"a": 8.866, "b": 3.143, "c": 11.981}, "sites": [["Hf", "4c", 0.1444, 0.25, 0.02], ["Au", "4c", 0.1251, 0.25, 0.636], ["Zn", "4c", 0.1081, 0.25, 0.4162], ["Zn", "4c", 0.377, 0.25, 0.3208], ["Zn", "4c", 0.3879, 0.25, 0.7302]], "relaxed_in": "r²SCAN", "starting_structure": "a calculated one from the Alexandria database"}, "values": {"unscreened_plasma_energy_of_free_electrons_eV": 3.55, "least_unscreened_plasma_energy_over_polarisations_eV": 2.73, "polarisation_of_plasmon_and_onset": "along b", "lowest_plasmon_eV": 12.67, "interband_onset_eV": null, "reflectance_percent": {"450 nm": 58, "550 nm": 59, "633 nm": 59, "650 nm": 59}, "permittivity_at_633_nm": {"ε1": -1.7, "ε2": 25}, "interband_ε2": {"0.5 eV": 85, "0.75 eV": 47, "1 eV": 42, "1.25 eV": 36, "1.5 eV": 31, "2 eV": 25, "3 eV": 18, "5 eV": 6.3}, "plasmonic_quality_−ε1/ε2_at_633_nm": 0.07, "colour_CIELAB": {"L*": 81, "a*": 0, "b*": 0, "C*": 0}, "sunlight_absorbed_by_an_opaque_piece_percent": 38, "daylight_through_a_10_nm_film_percent": 18, "width_of_hyperbolic_range_eV": 0.0, "absorption_of_a_small_sphere_in_water_um2_per_um3": {"400 to 700 nm": 12, "700 to 1350 nm": 4.3}, "mean_interband_ε2_from_800_to_2500_nm": 44}, "ground_state": {"method": "r²SCAN", "program": "dft", "energy_above_hull_meV_per_atom": 80, "magnetic_order": "none"}, "notes_on_the_results": {"notes": ["The free electrons' plasma energy is 3.55 eV (2.7 along a, 4.5 along b and 3.1 along c). The plasmon is given for light polarised along b, where the crystal conducts best. With the transitions between bands, the lowest plasmon lies at 12.67 eV, where that polarisation's ε₁ rises through zero and ε₂, with the free electrons' part, is 1.1.", "For light polarised along b, the ε₂ of the transitions between bands is already over 1 at 0.3 eV, the lowest energy that is looked at, so no onset is given. A clear window, in which it stays under 1 just above the plasmon, is looked for only where the plasmon lies under 5 eV.", "At 633 nm, by axis, ε is −3.1 + 32i along a, −5.4 + 22i along b and 3.4 + 22i along c. Depending on the polarisation, it reflects 63% along a, 60% along b and 53% along c, a contrast of 10 points.", "The absorption of a small sphere of it in water has no strong, clear peak between 0.5 and 5 eV, but rises to 85 μm² per μm³ by 5 eV. The sphere's plasmon needs ε₁ near −3.5 and a small ε₂.", "From 0.68 eV to 2.73 eV, ε₁ is negative for one polarisation and positive for another. But to count as hyperbolic it has to be larger in size than ε₂ in both, and no such range is 0.05 eV wide. Within that stretch it comes nearest at 1.32 eV, where ε is 10 + 39i along a, −9.0 + 29i along b and −6.2 + 38i along c."]}, "run_times": {"this_property": ["r²SCAN single point with independent-particle optics (20 atoms, 192 k-points, 96-point k-mesh for the optics, 283 bands, k·p interpolation between the k-points): 2.4 min on 16 vCPUs (Intel Xeon)."]}}